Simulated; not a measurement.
{"material": "HfNI on GaS", "family": "stacked monolayers of unlike semiconductors", "design": {"first": "GaS", "second": "HfNI"}, "what": "The band offsets of one monolayer on another. The barrier for an electron is the second sheet's conduction edge less the first's, and for a hole the first's valence edge less the second's. Where a sheet's two faces are of different elements, the one named last faces the other sheet. A polar sheet's free structure may be given either way up. No sheet's stability was tested. Structures are Cartesian, in Å.", "method": "Each free sheet is relaxed in r²SCAN+rVV10 within its structure type, after a rough relaxation in PBEsol. Its band edges against the vacuum are HSE06's, with r²SCAN's shift by spin–orbit coupling. A slightly strained common cell, relaxed in r²SCAN+rVV10, adds the dipole that joining makes. It stands for a twisted or incommensurate stack, on which the spacing and binding depend. The sheets' mixing of states and screening of each other are left out, as are excitons, and an alloy is one ordered cell. All is in VASP, without spin polarisation.", "check_against_measurements": {"summary": "No barrier for electrons was scored against a measurement in this family. Five between dichalcogenides of Mo, W or Pt were missed by 0.07 eV on average (Baranowski 2017, Li 2021, Catanzaro 2023, Zhao 2024, Zhang 2025). The one that was found for another sheet, from MoS₂ into BN, is converted from two measurements for holes that disagree (Xing 2020, Huberich 2026), and the calculation is 1.3 eV under their mean. The barrier for holes failed its check, mostly through doubtful measurements that it missed by up to 2.8 eV, as from WSe₂ into SnS₂ (Zribi 2019). It was 0.4 to 0.5 eV too small into BN from three dichalcogenides (Ulstrup 2019, Sushko 2020, Magorrian 2022), and 0.4 too large from MoSe₂ into PbI₂ (Xiao 2020). From WS₂ into GaS it is 0.97 eV, against 0.58 for stoichiometric GaS and 0.92 for a sulphur-poor film (Lu 2021). The least change below is a guess from those misses. No binding energy was checked.", "properties": {"barrier for electrons": {"bar": "unchecked", "least_change_taken_as_resolved": "0.6 eV"}}, "failed": {"barrier for holes": "an error in a change of 1.12 eV, against a bar of 0.35 and 1.07 for predicting no change, mostly through three doubtful measurements among nine"}}, "caution": "Some of these results are doubtful; see the notes after them.", "first": {"name": "GaS", "formula": "GaS", "structure_type": "like GaSe, with pairs of bonded cations", "edges_against_the_facing_vacuum_eV": {"r2SCAN": {"valence": -6.477, "conduction": -3.628}, "HSE06": {"valence": -6.811, "conduction": -3.51}, "HSE06_with_spin_orbit_shift": {"valence": -6.807, "conduction": -3.509}}, "edges_in_this_cell's_zone": ["0.34 Å⁻¹ from Γ", "M"], "gap_eV": 3.297, "least_direct_gap_eV": 3.82, "vacuum_rise_from_far_to_facing_side_eV": 0.0, "before_relaxing": {"symbols": ["S", "Ga", "Ga", "S"], "cell": [[3.4958, 0.0, 0.0], [-1.7479, 3.027452, 0.0], [0.0, 0.0, 18.517846]], "positions": [[0.0, 2.018301, 7.0], [0.0, 0.0, 8.038923], [0.0, 0.0, 10.478923], [0.0, 2.018301, 11.517846]]}, "relaxed": {"symbols": ["S", "Ga", "Ga", "S"], "cell": [[3.574396, 0.0, 0.0], [-1.787198, 3.095518, 0.0], [0.0, 0.0, 18.595889]], "positions": [[-0.0, 2.063679, 7.0], [-0.0, 0.0, 8.078039], [-0.0, 0.0, 10.51785], [-0.0, 2.063679, 11.595889]]}}, "second": {"name": "HfNI", "formula": "HfNI", "structure_type": "like β-ZrNCl", "edges_against_the_facing_vacuum_eV": {"r2SCAN": {"valence": -5.295, "conduction": -4.023}, "HSE06": {"valence": -5.589, "conduction": -3.805}, "HSE06_with_spin_orbit_shift": {"valence": -5.179, "conduction": -3.813}}, "edges_in_this_cell's_zone": ["Γ", "K"], "gap_eV": 1.367, "least_direct_gap_eV": 2.448, "vacuum_rise_from_far_to_facing_side_eV": 0.0, "before_relaxing": {"symbols": ["I", "Hf", "N", "N", "Hf", "I"], "cell": [[3.62, 0.0, 0.0], [-1.81, 3.135012, 0.0], [0.0, 0.0, 21.151908]], "positions": [[1.81, 1.045004, 7.0], [0.0, 0.0, 9.275954], [-0.0, 2.090008, 9.725954], [0.0, 0.0, 11.425954], [-0.0, 2.090008, 11.875954], [1.81, 1.045004, 14.151908]]}, "relaxed": {"symbols": ["I", "Hf", "N", "N", "Hf", "I"], "cell": [[3.686929, 0.0, 0.0], [-1.843465, 3.192975, 0.0], [0.0, 0.0, 20.91939]], "positions": [[1.843465, 1.064325, 7.0], [0.0, -0.0, 9.194117], [0.0, 2.12865, 9.592948], [0.0, -0.0, 11.326442], [0.0, 2.12865, 11.725273], [1.843465, 1.064325, 13.91939]]}}, "alignment": "type I, with both carriers lowest in HfNI", "barriers_from_first_into_second_eV": {"electron": -0.311, "hole": -1.619}, "stack": {"principal_strains": [[0.0159, 0.0159], [-0.0151, -0.0151]], "spacing_A": 3.689, "rigid_binding_meV_per_A2": 14.05, "rise_of_second_sheet_by_the_dipole_eV": -0.008, "before_relaxing": {"symbols": ["S", "Ga", "Ga", "S", "S", "Ga", "Ga", "S", "S", "Ga", "Ga", "S", "S", "Ga", "Ga", "S", "S", "Ga", "Ga", "S", "S", "Ga", "Ga", "S", "S", "Ga", "Ga", "S", "I", "Hf", "N", "N", "Hf", "I", "I", "Hf", "N", "N", "Hf", "I", "I", "Hf", "N", "N", "Hf", "I", "I", "Hf", "N", "N", "Hf", "I", "I", "Hf", "N", "N", "Hf", "I", "I", "Hf", "N", "N", "Hf", "I", "I", "Hf", "N", "N", "Hf", "I"], "cell": [[9.606984, 0.0, 0.0], [-4.803493, 8.319893, 0.0], [0.0, 0.0, 29.052279]], "positions": [[4.117279, 0.792371, 7.0], [6.175918, 1.188556, 8.078039], [6.175918, 1.188556, 10.51785], [4.117279, 0.792371, 11.595889], [3.431065, 4.358039, 7.0], [5.489705, 4.754224, 8.078039], [5.489705, 4.754224, 10.51785], [3.431065, 4.358039, 11.595889], [0.686213, 1.980927, 7.0], [2.744852, 2.377112, 8.078039], [2.744852, 2.377112, 10.51785], [0.686213, 1.980927, 11.595889], [2.744851, 7.923707, 7.0], [0.0, 0.0, 8.078039], [0.0, 0.0, 10.51785], [2.744851, 7.923707, 11.595889], [-1e-06, 5.546595, 7.0], [2.058639, 5.94278, 8.078039], [2.058639, 5.94278, 10.51785], [-1e-06, 5.546595, 11.595889], [6.862131, 3.169483, 7.0], [-0.686214, 3.565668, 8.078039], [-0.686214, 3.565668, 10.51785], [6.862131, 3.169483, 11.595889], [-3.431067, 6.735151, 7.0], [-1.372427, 7.131337, 8.078039], [-1.372427, 7.131337, 10.51785], [-3.431067, 6.735151, 11.595889], [0.309999, 5.716595, 22.052279], [1.682425, 7.301337, 19.858162], [2.368639, 5.32041, 19.459331], [1.682425, 7.301337, 17.725837], [2.368639, 5.32041, 17.327006], [0.309999, 5.716595, 15.132889], [3.054852, 3.339483, 22.052279], [4.427278, 4.924224, 19.858162], [5.113491, 2.943297, 19.459331], [4.427278, 4.924224, 17.725837], [5.113491, 2.943297, 17.327006], [3.054852, 3.339483, 15.132889], [5.799705, 0.962371, 22.052279], [7.172131, 2.547112, 19.858162], [7.858344, 0.566185, 19.459331], [7.172131, 2.547112, 17.725837], [7.858344, 0.566185, 17.327006], [5.799705, 0.962371, 15.132889], [6.485917, 4.528039, 22.052279], [-1.74864, 6.11278, 19.858162], [-1.062427, 4.131854, 19.459331], [-1.74864, 6.11278, 17.725837], [-1.062427, 4.131854, 17.327006], [6.485917, 4.528039, 15.132889], [-0.376214, 2.150927, 22.052279], [0.996213, 3.735668, 19.858162], [1.682426, 1.754741, 19.459331], [0.996213, 3.735668, 17.725837], [1.682426, 1.754741, 17.327006], [-0.376214, 2.150927, 15.132889], [-2.434854, 8.093707, 22.052279], [3.741066, 1.358556, 19.858162], [-0.376214, 7.697522, 19.459331], [3.741066, 1.358556, 17.725837], [-0.376214, 7.697522, 17.327006], [-2.434854, 8.093707, 15.132889], [3.741064, 6.905151, 22.052279], [0.31, 0.17, 19.858162], [5.799704, 6.508966, 19.459331], [0.31, 0.17, 17.725837], [5.799704, 6.508966, 17.327006], [3.741064, 6.905151, 15.132889]]}, "relaxed": {"symbols": ["S", "Ga", "Ga", "S", "S", "Ga", "Ga", "S", "S", "Ga", "Ga", "S", "S", "Ga", "Ga", "S", "S", "Ga", "Ga", "S", "S", "Ga", "Ga", "S", "S", "Ga", "Ga", "S", "I", "Hf", "N", "N", "Hf", "I", "I", "Hf", "N", "N", "Hf", "I", "I", "Hf", "N", "N", "Hf", "I", "I", "Hf", "N", "N", "Hf", "I", "I", "Hf", "N", "N", "Hf", "I", "I", "Hf", "N", "N", "Hf", "I", "I", "Hf", "N", "N", "Hf", "I"], "cell": [[9.606984, 0.0, 0.0], [-4.803493, 8.319893, 0.0], [0.0, 0.0, 29.226714]], "positions": [[4.11688, 0.791402, 7.0], [6.174589, 1.186277, 8.053003], [6.173943, 1.184925, 10.494773], [4.115816, 0.792486, 11.554125], [3.430617, 4.359281, 7.000676], [5.492466, 4.754173, 8.05291], [5.494583, 4.755343, 10.495304], [3.432561, 4.363286, 11.547311], [0.686582, 1.981422, 7.001688], [2.744151, 2.379303, 8.052782], [2.744403, 2.379216, 10.494461], [0.690258, 1.982794, 11.543676], [2.744336, 7.923527, 7.001212], [-0.000178, -0.000296, 8.053447], [2.4e-05, -0.001255, 10.495121], [2.741026, 7.924577, 11.548134], [-0.000268, 5.546684, 7.000561], [2.057578, 5.939713, 8.05124], [2.059153, 5.935796, 10.491667], [-0.003112, 5.544656, 11.536805], [6.86306, 3.169432, 7.00022], [-0.689197, 3.567906, 8.051233], [-0.695008, 3.567566, 10.490907], [6.863876, 3.165122, 11.55158], [-3.430537, 6.734856, 7.00139], [-1.369102, 7.133262, 8.051574], [-1.367429, 7.137754, 10.492989], [-3.430293, 6.733225, 11.551243], [0.309855, 5.716669, 22.226106], [1.683114, 7.301656, 20.017532], [2.369107, 5.320295, 19.603933], [1.683958, 7.303136, 17.861516], [2.368534, 5.320416, 17.448261], [0.313608, 5.718367, 15.251401], [3.054642, 3.339709, 22.226714], [4.427365, 4.924331, 20.017235], [5.112405, 2.942811, 19.60402], [4.427569, 4.923362, 17.860499], [5.113041, 2.943074, 17.447388], [3.051672, 3.333334, 15.23867], [5.799618, 0.962493, 22.226583], [7.17171, 2.546719, 20.017644], [7.859345, 0.566623, 19.604095], [7.17056, 2.548031, 17.86159], [7.858695, 0.567021, 17.446771], [5.802815, 0.962839, 15.230682], [6.485865, 4.527896, 22.226339], [-1.749326, 6.113114, 20.017327], [-1.06294, 4.13165, 19.604323], [-1.749489, 6.113503, 17.86143], [-1.06268, 4.131841, 17.448787], [6.484647, 4.532638, 15.233709], [-0.376119, 2.151062, 22.22623], [0.996281, 3.735238, 20.017371], [1.683056, 1.754328, 19.603811], [0.996341, 3.734441, 17.862193], [1.683122, 1.754365, 17.446736], [-0.382191, 2.152218, 15.238941], [-2.434989, 8.093596, 22.226383], [3.740959, 1.358423, 20.017526], [-0.375613, 7.697529, 19.604314], [3.742035, 1.357503, 17.860687], [-0.375704, 7.697521, 17.448015], [-2.434432, 8.094906, 15.230504], [3.74084, 6.9052, 22.226501], [0.310393, 0.169953, 20.017032], [5.798485, 6.50913, 19.603793], [0.310781, 0.169914, 17.859617], [5.799632, 6.508709, 17.445764], [3.744354, 6.901753, 15.232911]]}}, "notes_on_the_results": {"warnings": ["One barrier is too near zero for this method to settle the type of alignment."]}, "run_times": ["r²SCAN+rVV10 relaxation of a free sheet in VASP, on 9×9 k-points, 2 runs (4 to 6 atoms): 364 to 476 s each on 16 vCPUs (AMD EPYC, Intel Xeon).", "r²SCAN and HSE06 bands of a free sheet in VASP, on 18×18 k-points (4 atoms): 616 s on 16 vCPUs (AMD EPYC).", "r²SCAN bands of a free sheet with spin–orbit coupling in VASP, on 36×36 k-points (4 atoms): 1,015 s on 16 vCPUs (AMD EPYC).", "r²SCAN and HSE06 bands of a free sheet in VASP, on 12×12 k-points (6 atoms): 1,284 s on 16 vCPUs (AMD EPYC).", "r²SCAN bands of a free sheet with spin–orbit coupling in VASP, on 24×24 k-points (6 atoms): 400 s on 16 vCPUs (AMD EPYC).", "r²SCAN+rVV10 search for the stack's spacing in VASP, on 3×3 k-points (70 atoms): 4,584 s on 16 vCPUs (AMD EPYC).", "r²SCAN+rVV10 relaxation of the stack in VASP, on 3×3 k-points (70 atoms): 2,177 s on 16 vCPUs (AMD EPYC).", "r²SCAN+rVV10 energy and dipole of the stack in VASP, on 3×3 k-points (70 atoms): 916 s on 16 vCPUs (AMD EPYC).", "r²SCAN+rVV10 energy and dipole of the stack's lower sheet in VASP, on 3×3 k-points (28 atoms): 428 s on 16 vCPUs (AMD EPYC).", "r²SCAN+rVV10 energy and dipole of the stack's upper sheet in VASP, on 3×3 k-points (42 atoms): 1,047 s on 16 vCPUs (AMD EPYC)."]}